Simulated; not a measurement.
{"material": "amorphous As₁₈Ge₁₇Sb₉Se₅₆", "family": "selector and phase-change alloys", "design": {"base": "Se", "second": "Sb", "second_percent": 9, "third": "As", "third_percent": 18, "fourth": "Ge", "fourth_percent": 17}, "nominal_atomic_percent": {"As": 18.0, "Ge": 17.0, "Sb": 9.0, "Se": 56.0}, "method": "One cell of this glass, which learned potentials quenched from the melt and DFT then relaxed. One cell's values scatter about the glass's. The melts were cooled under a load, which was chosen to bring six trial glasses near their measured densities. So fast a quench leaves more disorder than a real glass has, and the composition may really crystallise or unmix. VASP then calculated the cells in r²SCAN+rVV10 at one k-point, without spin. A cell counts as relaxed if no force is over 0.15 eV/Å. A learned potential proposes how the ions follow a strain or a field, and directions in which it slides are pinned. That can leave one cell's modulus a fifth too high. The moduli are Voigt's averages, an upper bound. Neighbours are counted within 0.4 Å of the sum of their covalent radii but not across four-membered rings, and their means are over the atoms. The mean bond length averages each kind of bond's median. The formation energy is from the elements' crystals and molecules, whose runs had their own cutoff and k-meshes, with no correction. The electrons' responses are plain r²SCAN's. The spectrum is of independent electrons on a finer mesh, with the empty bands raised by HSE06's shift. Tauc's line is fitted where α is 100,000 to 400,000 per cm. The index is at 1550 nm, from that spectrum alone. The index leaves out the defects' absorption, below the Tauc gap or under 0.25 eV in r²SCAN. A nearly gapless cell's index can be a fifth from the others'.", "check_against_measurements": {"summary": "Against measurements on chalcogenide films and glasses, this method's mean error, and its root-mean-square error in a change, were: density 3% low and 4% (32 cases, and 1 with no value); Young's modulus 14% low and 20% (32 cases); index 7% high and 11% (18 cases); dielectric constant κ 4% high and 24% (8 cases, and 2 with no value); Tauc gap 22% low and 29% (27 cases). Over amorphous materials of all sorts, they were 1% high and 2% for 50 bond lengths, and 1% high and 13% for 53 coordination numbers. Between like materials the Tauc gap did no better than predicting no change. There were too few cases to judge dielectric constant κ. No formation energy or thermal conductivity was compared.", "properties": {"density": {"bar": "met", "least_change_taken_as_resolved": "10%"}, "Young's modulus": {"bar": "missed, with an error in a change of 20%, against a bar of 13% and 44% for predicting no change", "least_change_taken_as_resolved": "22%"}, "refractive index": {"bar": "missed, with an error in a change of 11%, against a bar of 3.5% and 22% for predicting no change", "least_change_taken_as_resolved": "13%"}, "mean bond length": {"bar": "missed, with an error in a change of 2.7% among films, against a bar of 2% and 22% for predicting no change", "least_change_taken_as_resolved": "4%"}, "mean coordination number": {"bar": "missed, with an error in a change of 13% (15% among films), against a bar of 10% and 69% for predicting no change", "least_change_taken_as_resolved": "17%"}}, "failed": {"Tauc gap, between like materials": "an error in a change of 29%, against a bar of 9% and 24% for predicting no change"}}, "atoms_in_the_cell": {"As": 19, "Ge": 17, "Sb": 9, "Se": 57}, "density_g_per_cm3": 4.614, "youngs_modulus_gpa": 18.8, "mean_coordination": 2.647, "mean_bond_length_angstrom": 2.474, "formation_energy_ev_per_atom": -0.112, "bulk_modulus_gpa": 16.354, "shear_modulus_gpa": 7.184, "failures": [], "structure_from_the_learned_potential": {"cubic_cell_side_angstrom": 14.399, "positions_angstrom": {"As": [[3.946, 6.282, 5.136], [4.51, 8.628, 4.421], [6.542, 13.704, 13.771], [3.403, 4.852, 3.028], [3.477, 2.538, 3.987], [7.506, 3.505, 11.249], [5.688, 12.379, 7.751], [5.199, 4.871, 9.083], [10.041, 9.611, 3.339], [2.623, 9.408, 5.812], [6.941, 3.13, 8.658], [3.793, 3.431, 10.626], [3.597, 7.224, 11.589], [13.97, 1.559, 3.526], [11.483, 10.018, 13.348], [7.885, 11.947, 0.507], [1.304, 9.682, 10.233], [1.643, 12.595, 3.644], [13.888, 13.56, 2.855]], "Ge": [[5.831, 5.028, 2.535], [10.819, 12.393, 5.711], [10.384, 9.27, 7.135], [12.444, 1.461, 5.431], [10.496, 3.123, 7.876], [12.225, 6.48, 1.659], [11.904, 14.361, 8.673], [3.994, 7.441, 0.417], [6.423, 3.004, 6.01], [8.709, 10.064, 10.628], [13.469, 7.007, 8.899], [12.368, 3.283, 14.128], [12.721, 12.7, 12.28], [3.721, 11.848, 9.186], [4.666, 12.332, 2.119], [0.023, 0.184, 0.647], [9.256, 4.284, 1.105]], "Sb": [[10.22, 6.412, 9.884], [1.077, 4.455, 0.523], [7.763, 1.171, 2.096], [0.078, 9.052, 1.727], [14.163, 3.113, 9.578], [7.634, 10.138, 4.613], [1.829, 14.317, 10.52], [7.718, 13.211, 10.949], [4.502, 14.083, 5.926]], "Se": [[1.784, 1.891, 0.77], [3.021, 1.762, 9.038], [12.46, 7.238, 11.011], [6.561, 5.682, 10.908], [0.625, 5.221, 8.395], [4.028, 3.125, 6.234], [14.392, 9.072, 8.24], [0.796, 10.444, 4.421], [8.557, 13.03, 2.524], [10.589, 0.133, 4.724], [8.705, 11.608, 6.53], [1.777, 7.154, 5.761], [13.698, 1.184, 7.581], [1.291, 2.317, 5.006], [3.527, 9.428, 9.316], [10.001, 2.6, 2.542], [3.749, 12.792, 11.388], [5.074, 0.078, 1.198], [9.83, 6.535, 1.776], [5.549, 2.306, 11.871], [11.483, 6.666, 7.563], [6.41, 14.259, 8.996], [1.237, 7.648, 11.568], [13.242, 7.565, 3.494], [5.974, 10.641, 1.153], [5.802, 8.918, 6.417], [6.527, 10.907, 11.072], [11.613, 3.685, 9.931], [2.339, 7.786, 2.104], [9.46, 8.907, 12.563], [12.226, 0.957, 0.043], [3.534, 5.502, 13.438], [0.429, 12.867, 13.404], [11.838, 10.741, 4.351], [6.9, 3.891, 0.67], [9.309, 8.076, 5.151], [8.583, 8.479, 8.816], [6.768, 0.743, 5.165], [1.599, 12.744, 8.441], [4.392, 8.975, 13.062], [2.429, 11.886, 1.496], [14.091, 4.073, 12.706], [11.544, 3.622, 5.804], [9.81, 12.03, 9.947], [7.175, 4.818, 4.461], [13.484, 7.331, 14.266], [12.347, 12.311, 7.55], [12.33, 0.309, 10.995], [6.028, 7.26, 1.65], [8.302, 0.887, 13.917], [10.285, 4.031, 13.325], [10.919, 12.34, 13.789], [4.937, 11.952, 4.452], [8.653, 4.661, 7.87], [9.733, 0.888, 8.225], [12.732, 10.525, 11.319], [12.946, 4.186, 1.935]]}}, "structure_relaxed_by_dft": {"cubic_cell_side_angstrom": 14.376, "positions_angstrom": {"As": [[3.939, 6.303, 5.151], [4.571, 8.602, 4.322], [6.619, 13.753, 13.576], [3.342, 4.854, 3.019], [3.331, 2.485, 3.874], [7.604, 3.659, 11.225], [5.771, 12.324, 7.73], [5.227, 4.868, 9.099], [10.115, 9.505, 3.405], [2.757, 9.495, 5.745], [7.032, 3.152, 8.733], [3.904, 3.362, 10.653], [3.406, 7.288, 11.493], [13.755, 1.44, 3.555], [11.509, 9.908, 13.238], [7.824, 11.857, 0.294], [1.251, 9.783, 10.125], [1.607, 12.617, 3.668], [13.82, 13.439, 2.792]], "Ge": [[5.741, 5.081, 2.501], [10.792, 12.409, 5.631], [10.357, 9.26, 7.212], [12.359, 1.078, 5.61], [10.601, 3.147, 7.755], [12.176, 6.406, 1.838], [12.089, 0.115, 8.548], [3.877, 7.457, 0.348], [6.326, 3.174, 6.041], [8.676, 9.938, 10.551], [13.468, 7.008, 8.849], [12.27, 3.213, 14.365], [12.729, 12.74, 12.233], [3.771, 11.782, 9.109], [4.67, 12.398, 2.039], [0.033, 0.22, 0.682], [9.163, 4.233, 1.285]], "Sb": [[10.193, 6.324, 9.802], [0.979, 4.539, 0.737], [7.749, 1.04, 2.086], [0.026, 9.062, 1.802], [14.204, 3.286, 9.825], [7.679, 10.06, 4.59], [1.711, 14.269, 10.228], [7.854, 13.156, 10.893], [4.603, 14.11, 5.922]], "Se": [[1.751, 1.946, 0.917], [3.148, 1.776, 8.988], [12.431, 7.217, 10.945], [6.5, 5.774, 10.951], [0.644, 5.268, 8.331], [3.913, 3.102, 6.13], [14.305, 9.106, 8.152], [0.781, 10.457, 4.435], [8.619, 12.853, 2.312], [10.527, 14.337, 4.361], [8.714, 11.542, 6.482], [1.825, 7.276, 5.865], [14.08, 1.371, 8.016], [1.167, 2.213, 4.93], [3.501, 9.359, 9.291], [9.836, 2.599, 2.8], [3.593, 12.729, 11.276], [5.044, 0.11, 0.97], [9.777, 6.461, 1.981], [5.722, 2.306, 11.873], [11.485, 6.651, 7.505], [6.412, 14.199, 9.036], [1.082, 7.871, 11.612], [13.298, 7.524, 3.617], [5.868, 10.66, 0.993], [5.725, 8.925, 6.396], [6.563, 10.892, 11.063], [11.582, 3.697, 9.914], [2.307, 7.807, 2.119], [9.462, 8.77, 12.46], [12.123, 0.885, 0.266], [3.286, 5.557, 13.37], [0.483, 12.988, 13.3], [11.878, 10.626, 4.463], [6.828, 3.801, 0.761], [9.311, 7.996, 5.227], [8.479, 8.354, 8.756], [6.821, 0.895, 5.203], [1.751, 12.692, 8.141], [4.296, 8.988, 12.973], [2.405, 11.989, 1.49], [13.984, 3.951, 12.943], [11.77, 3.471, 5.769], [9.875, 11.829, 9.853], [7.017, 5.043, 4.479], [13.363, 7.248, 14.367], [12.387, 12.392, 7.477], [12.011, 0.265, 10.984], [5.95, 7.252, 1.49], [8.392, 0.941, 13.88], [10.228, 3.999, 13.509], [10.995, 12.232, 13.777], [5.072, 12.047, 4.357], [8.69, 4.634, 7.715], [9.857, 0.91, 8.088], [12.783, 10.542, 11.271], [12.892, 4.103, 2.19]]}}, "run_times": ["melt and quench on a learned NEP in LAMMPS, and an anneal on PET-MAD-S 1.6, 6 runs (98 to 102 atoms): 887 to 941 s each on 4 vCPUs (AMD EPYC).", "r²SCAN+rVV10 relaxation in VASP, 6 runs (98 to 102 atoms): 477 to 1,629 s each on 16 vCPUs (AMD EPYC, Intel Xeon).", "r²SCAN response to a field in VASP, 4 runs (98 to 102 atoms): 1,398 to 2,499 s each on 16 vCPUs (AMD EPYC, Intel Xeon).", "r²SCAN+rVV10 force constants in VASP, 4 runs (98 to 102 atoms): 349 to 712 s each on 16 vCPUs (AMD EPYC, Intel Xeon).", "r²SCAN+rVV10 elastic constants in VASP, 6 runs (98 to 102 atoms): 565 to 1,021 s each on 16 vCPUs (AMD EPYC).", "HSE06 levels in VASP, 4 runs (98 to 102 atoms): 146 to 227 s each on 16 vCPUs (AMD EPYC).", "r²SCAN optical spectrum in VASP, 4 runs (98 to 102 atoms): 363 to 698 s each on 16 vCPUs (AMD EPYC)."]}